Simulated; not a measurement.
{"formula": "CsRbGeSe2S", "space_group": "C2/m", "property": "spin–orbit splittings at the band edges", "method": {"name": "r²SCAN with spin–orbit coupling", "program": "dft", "known_error": "In our tests on 11 semiconductors with no atom heavier than tellurium, r²SCAN's split-off energies were typically 5% under the measured ones (in Carrier and Wei, arXiv:cond-mat/0403409), while its gaps are usually too narrow, and its spin splittings have had only one test against measurement (Sakano et al., arXiv:1205.3005)."}, "notes": ["The bands, and so the gap, were made self-consistent with spin–orbit coupling, with no atom moved.", "The crystal has an inversion, which with time reversal keeps every level twofold, so no band's spins are split.", "Coordinates of k are in the reciprocal axes of the conventional cell.", "The remaining notes are on the crystal's structure and ground state.", "The gap in r²SCAN+rVV10 is typically 20 to 30% too narrow, by our tests."], "structure": {"cell": {"a": 13.741, "b": 7.157, "c": 10.031, "beta": 124.98}, "sites": [["Cs", "4i", 0.201, 0, 0.8285], ["Rb", "4i", 0.4209, 0, 0.6331], ["Ge", "4i", 0.124, 0, 0.19], ["Se", "4g", 0, 0.2487, 0], ["Se", "4i", 0.1161, 0, 0.4123], ["S", "4i", 0.2981, 0, 0.2359]], "relaxed_in": "r²SCAN+rVV10", "starting_structure": "a calculated one from the Open Quantum Materials Database"}, "values": {"r²SCAN_gap_without_the_coupling_eV": 2.02, "r²SCAN_gap_with_the_coupling_eV": 2.0, "valence_top_at": "zone-boundary point k = (1, 0, 0)", "conduction_bottom_at": "zone-boundary point k = (1, 0, −0.5)", "valence_spin_splitting_meV": 0, "valence_spin_splitting_coefficient_α_eV_Å": 0, "conduction_spin_splitting_meV": 0, "conduction_spin_splitting_coefficient_α_eV_Å": 0}, "ground_state": {"method": "r²SCAN+rVV10", "program": "dft", "energy_above_hull_meV_per_atom": 0, "magnetic_order": "none"}, "notes_on_the_results": {"notes": ["Without the coupling, neither edge is a threefold level that lies clear of the other bands, so no split-off energy is given."]}, "run_times": {"this_property": ["r²SCAN single point, 2 runs (12 atoms): 15 s (30 k-points) and 41 s (108 k-points) on 4 vCPUs (Intel Xeon).", "r²SCAN single point with band energies (12 atoms, 30 k-points, bands at 74 k-points): 15 s on 16 vCPUs (Intel Xeon).", "r²SCAN single point with band energies (12 atoms, 30 k-points, bands at 22 k-points): 23 s on 4 vCPUs (Intel Xeon).", "r²SCAN+SOC single point with band energies (12 atoms, 30 k-points, with a search for the band edges over many further k-points): 22 s on 16 vCPUs (Intel Xeon).", "Together these used 15 vCPU-minutes."]}}